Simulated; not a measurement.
{"formula": "Ag2HgSnSe2S2", "space_group": "C2", "property": "dielectric response", "method": {"name": "r²SCAN perturbation theory for the field, and r²SCAN+rVV10 finite displacements for the vibrations, at 0 K", "program": "dft", "known_error": "In our tests against measurements, in r²SCAN, electronic permittivities were typically 5% off (81 crystals)."}, "notes": ["The remaining notes are on the crystal's structure and ground state.", "The ground state's two gaps alone don't show whether spin–orbit coupling has inverted the bands.", "r²SCAN+rVV10 puts Cu's and Ag's filled d levels too high, so such a compound's gap is typically 0.6 to 1.1 eV too narrow, and can close."], "caution": "Some of these results are doubtful; see the notes after them.", "values": {"static_permittivity": null, "electronic_permittivity": null, "ionic_permittivity": null, "refractive_index": null, "principal_refractive_indices": null, "birefringence": null, "reflectance_below_the_gap": null, "electronic_polarisability_Å3_per_formula_unit": null, "static_permittivity_tensor": null, "electronic_permittivity_tensor": null, "born_charges_e": null, "infrared_active_frequencies_cm-1": null, "permittivity_that_each_adds": null, "other_optical_frequencies_cm-1": null, "highest_polar_longitudinal_frequency_cm-1": null}, "structure": {"cell": {"a": 13.387, "b": 5.805, "c": 5.874, "beta": 115.57}, "sites": [["Ag", "4c", 0.2461, 0, 0.2892], ["Hg", "2a", 0, 0.5574, 0], ["Sn", "2b", 0, 0.0417, 0.5], ["Se", "4c", 0.1333, 0.7854, 0.8562], ["S", "4c", 0.1157, 0.2676, 0.3624]], "relaxed_in": "r²SCAN+rVV10", "starting_structure": "a calculated one from the Open Quantum Materials Database"}, "ground_state": {"method": "r²SCAN+rVV10", "program": "dft", "energy_above_hull_meV_per_atom": 29, "magnetic_order": "none"}, "notes_on_the_results": {"notes": ["The numbers that follow are only as calculated, and are too unsure to count as results. In r²SCAN+rVV10 the least direct gap is only 0.20 eV, which is too small for us to rely on the response to a field.", "Electronic permittivity ε∞, with the ions held: 10.31 along b, and from 9.57 to 10.54 in the plane of a and c, with a mean of 10.14. Well below the gap and above the vibrations, the mean gives a refractive index of 3.184, and the birefringence is 0.153.", "Born charges in e, as means over directions: Ag +1.23, Hg +2.79 (principal values +2.17, +3.06 and +3.16), Sn +3.11 (principal values +2.67, +3.25 and +3.39), Se −1.91 (principal values −2.85, −1.76 and −1.12), S −2.27 (principal values −3.45, −1.88 and −1.47).", "Static permittivity, with the ions free and the cell held: 18.2 along b, and from 12.6 to 17.7 in the plane of a and c, with a mean of 16.2. Of the 6.01 that the ions add to the mean permittivity, 0.73 comes from the vibration at 18 cm⁻¹ (kinetic energy 41% Hg, 40% Ag and 14% Se), 0.71 from that at 35 cm⁻¹ (74% Ag and 11% S) and 0.52 from that at 98 cm⁻¹ (39% Ag, 22% Hg, 18% Se and 17% Sn). The polar vibrations' mean frequency, weighted by what each adds and taken over inverse squares, is 39 cm⁻¹.", "Optical vibrations at Γ, without the longitudinal shift, run from 18 to 334 cm⁻¹, and number 21. The lowest optical vibration's kinetic energy is 41% Hg, 40% Ag and 14% Se, and the highest one's 78% S and 21% Sn. With the field that a long polar wave brings, the highest frequency in any direction is 348 cm⁻¹.", "The lowest frequency is too near zero to tell whether the crystal would distort, since for such a vibration a real one under 20 cm⁻¹ can't be told from an imaginary one.", "Spin–orbit coupling may invert the bands, and these values, which leave it out, could then be far off."]}, "run_times": {"this_property": ["r²SCAN+rVV10 finite-difference Γ-point phonons with their ground state (8 atoms, 200 k-points): 4.6 min on 16 vCPUs (AMD EPYC).", "r²SCAN DFPT permittivity and Born charges with their ground state, 2 runs (8 atoms): 38 min (720 k-points, 4,896-point k-mesh for the field's response in a reduced basis) and 2.7 h (200 k-points, 9,600-point k-mesh for the field's response in a reduced basis) on 32 vCPUs.", "Together these used 109 vCPU-hours."]}}